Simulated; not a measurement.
{"material": "amorphous SiO₂/largely crystalline HfO₂ with an oxide layer of 50% Ce and 50% Gd, at 10.9×10¹⁴ cations/cm²", "family": "thinner and thicker dipole layers between amorphous silica and largely crystalline hafnia", "design": {"dopant": "Ce", "codopant": "Gd", "share": 50, "cations": 12}, "added_cations_1e14_per_cm2": {"Ce": 5.44, "Gd": 5.44}, "method": "Learned potentials made this structure. NEP89 quenched the two films, and PET-MAD relaxed them, and then, with every mass set to 25 u, melted the middle of the stack at 5000 K, held it at 3200 K for 4.5 ps, cooled it to 1400 K in 9 ps and then to 100 K, and relaxed it. r²SCAN in VASP at 420 eV (PAW, Γ point, dipole correction) then relaxed it for up to 12 steps, towards 0.12 eV/Å. Atoms tagged 0 stayed where the potentials put them, and those tagged 2 moved as one body. A threshold shift is the vacuum step of a blank, which is the same stack with a layer of HfO₂, less this stack's. The learned potential is poor for open 4f shells, so it melted Y in place of Gd, and only the DFT relaxation tells the two apart. There Gd is trivalent, with its 4f electrons held in the core, so their levels are left out of the gap. Our DFT code has no PAW file of Eu, Gd or Yb with 4f in the core, so VASP calculated these cells. The undoped ones are our DFT code's. The blank's layer has as many cations as this one. What HSE06 adds to the blank is taken from a blank with eight. No cell was tested for whether bonds still join the silica to the hafnia.", "check_against_measurements": "At this dose the method failed its check. With La, Al and Y, mean shifts from the blank were 0.37 V off, where predicting no shift gives 0.29, though the three came out in the measured order. From the stack with no layer, which wasn't the check's zero, they were 0.20 V off. The measured values were interpolated or scaled from other doses, and the other elements and quantities are unchecked at this one. No measured shift was compared for Ce. Measured with Gd alone, in other stacks: about −0.35 V from a cap of unknown dose, though +0.11 V without the gate's silicon overlayer (Caraveo-Frescas et al., Applied Physics Letters, 2012).", "limits": "There is no silicon channel, gate metal or fixed charge, and the layer was put at the interface by hand. The potentials have no explicit long-range electrostatics. PET-MAD's energies favour large dipoles more than r²SCAN's do, so it probably exaggerates differences between layers. The slab's free faces can set its gap. The melt's height is fixed by an assumed volume for each oxide, which the added thickness mostly repeats.", "note": "This is one small glass. Its step scatters from glass to glass by 0.6 to 1.2 V, depending on the layer, so only the mean of many is a prediction. A state's shares are of its weight inside VASP's PAW spheres, and another division would give other shares.", "zero_of_the_shifts": "The blank only adds HfO₂ to HfO₂, which should shift nothing, yet its vacuum step lies 0.41 ± 0.05 V from that of the stack with no layer, for an unknown cause. So the zero of these shifts is unsure by about that much, and those from the blank were mostly more negative than the measured ones.", "threshold_shift_of_all_cells_V": {"mean": -0.702, "standard_error": 0.07, "cells": 125, "mean_from_the_stack_with_no_layer": -0.285}, "r2SCAN": {"vacuum_step_hafnia_less_silica_eV": -1.606, "slab_gap_eV": 1.414, "highest_filled_state_shares": {"O": 0.92, "Si": 0.0, "Hf": 0.05, "Gd": 0.01, "Ce": 0.02}, "lowest_empty_state_shares": {"O": 0.01, "Si": 0.0, "Hf": 0.0, "Gd": 0.0, "Ce": 0.99}, "threshold_shift_V": 0.522, "largest_force_left_eV_per_angstrom": 0.262, "dopants": {"Ce": {"effective_coordination_number": 5.39, "oxygen_bond_angstrom": 2.255, "share_of_its_oxygens_on_Si": 0.0, "share_of_its_oxygens_on_Hf": 0.92}, "Gd": {"effective_coordination_number": 5.05, "oxygen_bond_angstrom": 2.301, "share_of_its_oxygens_on_Si": 0.58, "share_of_its_oxygens_on_Hf": 0.38}}, "Si_O_Si_bridges": 42, "oxygens_on_one_Si": 12, "O_O_bonds": 0}, "structure_from_the_learned_potentials": {"cell_angstrom": [10.5, 10.5, 31.0], "elements": "O O O Si O O Si O O Si Si Si O O Si Si O Si O Si O Si Si Si O O Si O Si O O O Si Si O O Si O O Si O O Si O O O O O O O O O O Si O Si Si O O Si O O O O O O O O Si O O O O O O O Hf Hf Hf Hf Hf Hf O Hf O Hf O O O O Hf O Hf O O O Hf O O Hf O O O O O O Hf Hf O O O O Hf Hf O O O O O O O O O O Hf O O O O O Hf Hf Hf Hf O Hf O Hf O O O O O Hf Gd O Gd O Gd O Ce O Gd O O O O O Gd O O Ce Ce O O Ce O O Gd O O Ce Ce O O O O", "tags": "100100001000001110111101111100100010100001000010111100110001100001110101211222212111111212221122221122111111212121212111212221212211222212121221111111111111111111111111111111111", "positions_angstrom": [[1.712, 2.178, 11.383], [1.394, 6.51, 7.596], [8.62, 4.161, 5.338], [0.381, 6.676, 11.152], [8.257, 10.079, 8.878], [5.277, 7.773, 5.81], [3.845, 8.242, 6.378], [9.301, 0.424, 6.777], [5.309, 8.14, 10.493], [4.896, 7.31, 9.089], [1.675, 0.043, 8.964], [8.517, 4.153, 8.466], [9.757, 8.275, 7.51], [2.667, 0.768, 7.927], [8.509, 10.401, 10.55], [6.796, 2.372, 11.314], [2.839, 10.282, 14.792], [6.628, 7.547, 6.664], [4.162, 5.977, 9.751], [3.023, 1.304, 11.124], [4.045, 1.979, 10.079], [6.226, 6.067, 14.325], [4.367, 3.67, 6.381], [5.051, 7.795, 12.096], [9.859, 0.75, 11.042], [4.716, 8.833, 13.277], [8.99, 4.403, 11.119], [9.61, 8.021, 14.861], [2.022, 5.938, 6.213], [6.277, 7.185, 8.231], [8.431, 9.045, 11.42], [3.202, 4.806, 6.247], [3.911, 0.792, 6.916], [8.727, 9.536, 7.428], [6.41, 2.82, 9.778], [3.847, 7.892, 7.982], [0.112, 2.095, 11.653], [3.892, 2.138, 5.958], [4.679, 3.568, 7.97], [0.535, 7.675, 8.316], [0.061, 2.708, 6.507], [10.231, 3.464, 10.797], [7.195, 4.681, 6.009], [7.486, 8.92, 6.596], [1.434, 8.998, 8.56], [0.747, 5.16, 5.496], [4.918, 5.17, 14.762], [3.81, 9.864, 6.135], [10.393, 7.187, 9.71], [7.313, 0.863, 11.071], [8.451, 6.927, 19.938], [3.542, 0.756, 12.546], [7.202, 4.192, 7.546], [10.064, 4.243, 6.158], [5.694, 2.468, 12.426], [3.263, 5.718, 11.109], [5.148, 2.332, 8.899], [7.341, 6.294, 5.947], [0.371, 0.977, 8.763], [3.662, 1.042, 14.174], [2.389, 10.454, 10.409], [2.702, 7.331, 5.624], [9.688, 4.899, 7.609], [8.979, 2.593, 8.583], [5.714, 4.137, 5.531], [0.506, 7.816, 12.272], [3.536, 4.553, 12.127], [8.26, 4.957, 9.805], [9.943, 1.676, 7.631], [3.527, 7.12, 11.999], [5.21, 1.019, 7.912], [6.208, 6.766, 12.704], [9.997, 0.884, 25.662], [8.077, 9.594, 19.85], [2.97, 2.888, 17.821], [1.248, 3.277, 23.646], [3.001, 4.694, 24.127], [1.248, 2.032, 25.234], [8.254, 7.276, 25.237], [0.948, 3.601, 17.937], [6.5, 4.696, 24.126], [6.524, 0.53, 20.018], [2.976, 9.317, 22.06], [8.319, 8.363, 21.49], [1.387, 6.963, 20.194], [0.474, 6.361, 15.662], [6.549, 5.562, 18.061], [8.259, 8.526, 23.654], [0.429, 5.12, 14.057], [1.25, 5.805, 23.846], [10.001, 9.941, 24.14], [1.252, 8.526, 23.653], [8.272, 3.14, 21.489], [7.034, 10.016, 16.619], [10.004, 8.573, 25.616], [2.999, 8.575, 25.61], [8.249, 2.03, 25.232], [2.998, 3.327, 25.602], [4.767, 10.01, 20.046], [8.308, 4.564, 17.673], [9.998, 3.326, 25.607], [4.749, 0.556, 23.843], [1.499, 4.728, 16.379], [8.229, 4.296, 19.895], [6.535, 7.356, 21.772], [9.983, 2.018, 21.209], [4.846, 8.65, 21.523], [1.368, 3.034, 21.5], [4.751, 5.809, 23.839], [10.013, 9.762, 21.852], [6.497, 3.326, 25.598], [2.997, 4.288, 22.077], [2.998, 9.943, 24.136], [1.148, 8.542, 21.489], [3.004, 6.132, 25.655], [6.507, 2.006, 21.361], [8.252, 0.553, 23.847], [7.901, 1.973, 14.935], [9.989, 4.472, 21.985], [5.172, 1.641, 18.805], [2.999, 0.886, 25.658], [0.987, 1.661, 18.767], [1.247, 0.554, 23.849], [4.747, 3.283, 23.643], [6.499, 9.944, 24.135], [9.588, 2.982, 16.941], [6.501, 6.133, 25.654], [6.555, 9.851, 21.953], [8.255, 3.277, 23.645], [8.252, 5.806, 23.843], [8.0, 1.342, 16.808], [4.645, 3.18, 21.519], [4.748, 2.032, 25.228], [4.752, 7.279, 25.233], [10.0, 6.131, 25.659], [10.001, 4.692, 24.131], [6.799, 3.176, 16.959], [1.251, 7.278, 25.238], [6.489, 4.45, 22.019], [6.502, 8.575, 25.607], [4.442, 7.291, 20.13], [4.75, 8.531, 23.651], [6.497, 0.886, 25.656], [10.188, 5.77, 20.371], [2.363, 8.634, 13.405], [10.14, 5.153, 18.409], [5.957, 2.965, 14.431], [9.538, 5.82, 11.776], [2.689, 4.666, 14.15], [10.315, 2.329, 13.196], [9.987, 0.38, 19.517], [7.937, 3.461, 11.894], [9.321, 3.66, 14.55], [5.166, 0.84, 14.813], [7.385, 4.931, 14.163], [1.21, 4.167, 19.941], [9.52, 10.474, 17.279], [3.627, 5.92, 17.735], [5.155, 9.301, 15.603], [3.42, 2.618, 14.519], [9.01, 5.648, 16.166], [4.751, 4.036, 17.697], [6.37, 5.919, 20.198], [3.047, 1.94, 21.004], [8.029, 1.516, 18.968], [3.236, 0.762, 18.868], [1.667, 5.783, 10.819], [10.026, 7.248, 21.849], [8.682, 7.66, 12.941], [1.466, 9.635, 19.736], [2.204, 7.076, 14.824], [8.823, 8.451, 16.812], [2.755, 7.596, 18.447], [4.866, 4.25, 19.881], [3.715, 9.27, 17.485], [6.534, 7.424, 15.18], [0.277, 7.72, 17.273]]}, "structure_after_r2SCAN": {"cell_angstrom": [10.5, 10.5, 31.0], "elements": "O O O Si O O Si O O Si Si Si O O Si Si O Si O Si O Si Si Si O O Si O Si O O O Si Si O O Si O O Si O O Si O O O O O O O O O O Si O Si Si O O Si O O O O O O O O Si O O O O O O O Hf Hf Hf Hf Hf Hf O Hf O Hf O O O O Hf O Hf O O O Hf O O Hf O O O O O O Hf Hf O O O O Hf Hf O O O O O O O O O O Hf O O O O O Hf Hf Hf Hf O Hf O Hf O O O O O Hf Gd O Gd O Gd O Ce O Gd O O O O O Gd O O Ce Ce O O Ce O O Gd O O Ce Ce O O O O", "tags": "100100001000001110111101111100100010100001000010111100110001100001110101211222212111111212221122221122111111212121212111212221212211222212121221111111111111111111111111111111111", "positions_angstrom": [[1.723, 2.23, 11.158], [1.394, 6.51, 7.596], [8.62, 4.161, 5.338], [0.407, 6.642, 11.152], [8.257, 10.079, 8.878], [5.277, 7.773, 5.81], [3.845, 8.242, 6.378], [9.301, 0.424, 6.777], [5.248, 8.194, 10.459], [4.896, 7.31, 9.089], [1.675, 0.043, 8.964], [8.517, 4.153, 8.466], [9.757, 8.275, 7.51], [2.667, 0.768, 7.927], [8.535, 10.377, 10.536], [6.816, 2.336, 11.241], [2.926, 10.445, 14.837], [6.628, 7.547, 6.664], [4.179, 5.98, 9.739], [3.028, 1.325, 11.085], [4.091, 1.964, 10.08], [6.376, 6.16, 14.182], [4.367, 3.67, 6.381], [5.013, 7.825, 12.043], [9.873, 0.756, 11.03], [4.712, 8.895, 13.206], [8.965, 4.415, 11.096], [9.806, 8.148, 14.884], [2.022, 5.938, 6.213], [6.277, 7.185, 8.231], [8.476, 9.029, 11.42], [3.202, 4.806, 6.247], [3.911, 0.792, 6.916], [8.727, 9.536, 7.428], [6.452, 2.806, 9.721], [3.847, 7.892, 7.982], [0.156, 2.117, 11.547], [3.892, 2.138, 5.958], [4.679, 3.568, 7.97], [0.535, 7.675, 8.316], [0.061, 2.708, 6.507], [10.203, 3.486, 10.74], [7.195, 4.681, 6.009], [7.486, 8.92, 6.596], [1.434, 8.998, 8.56], [0.747, 5.16, 5.496], [5.124, 5.262, 14.733], [3.81, 9.864, 6.135], [10.419, 7.164, 9.715], [7.331, 0.832, 11.046], [8.657, 7.062, 19.584], [3.463, 0.861, 12.564], [7.202, 4.192, 7.546], [10.064, 4.243, 6.158], [5.674, 2.432, 12.311], [3.285, 5.7, 11.083], [5.148, 2.332, 8.899], [7.341, 6.294, 5.947], [0.371, 0.977, 8.763], [3.744, 1.175, 14.163], [2.409, 10.443, 10.413], [2.702, 7.331, 5.624], [9.688, 4.899, 7.609], [8.979, 2.593, 8.583], [5.714, 4.137, 5.531], [0.554, 7.793, 12.262], [3.64, 4.522, 12.061], [8.222, 4.971, 9.797], [9.943, 1.676, 7.631], [3.512, 7.098, 12.013], [5.21, 1.019, 7.912], [6.17, 6.784, 12.596], [10.215, 0.987, 25.316], [8.284, 9.691, 19.51], [3.154, 2.948, 17.569], [1.466, 3.38, 23.3], [3.218, 4.798, 23.781], [1.466, 2.135, 24.887], [8.471, 7.38, 24.891], [1.149, 3.687, 17.724], [6.718, 4.799, 23.78], [6.733, 0.637, 19.728], [3.186, 9.435, 21.723], [8.518, 8.461, 21.155], [1.622, 7.045, 19.941], [0.601, 6.487, 15.594], [6.755, 5.653, 17.753], [8.477, 8.629, 23.308], [0.617, 5.308, 13.958], [1.467, 5.908, 23.5], [10.218, 10.044, 23.794], [1.469, 8.63, 23.307], [8.464, 3.251, 21.178], [7.226, 10.125, 16.516], [10.221, 8.676, 25.27], [3.217, 8.678, 25.264], [8.467, 2.133, 24.886], [3.215, 3.43, 25.256], [4.991, 10.117, 19.75], [8.493, 4.627, 17.469], [10.216, 3.429, 25.261], [4.966, 0.66, 23.497], [1.721, 4.872, 16.25], [8.428, 4.437, 19.607], [6.741, 7.49, 21.435], [10.179, 2.142, 20.969], [5.047, 8.763, 21.203], [1.598, 3.131, 21.179], [4.969, 5.912, 23.492], [10.226, 9.862, 21.515], [6.714, 3.429, 25.251], [3.217, 4.383, 21.743], [3.215, 10.046, 23.79], [1.365, 8.634, 21.182], [3.222, 6.235, 25.309], [6.706, 2.116, 21.059], [8.469, 0.656, 23.501], [8.083, 2.014, 14.751], [10.179, 4.596, 21.661], [5.398, 1.73, 18.51], [3.216, 0.99, 25.312], [1.237, 1.822, 18.692], [1.465, 0.658, 23.502], [4.964, 3.386, 23.297], [6.716, 10.047, 23.789], [9.803, 3.051, 16.741], [6.718, 6.236, 25.308], [6.78, 9.966, 21.619], [8.473, 3.38, 23.299], [8.469, 5.909, 23.497], [8.217, 1.441, 16.617], [4.865, 3.275, 21.204], [4.965, 2.135, 24.881], [4.97, 7.382, 24.887], [10.218, 6.234, 25.313], [10.218, 4.795, 23.785], [7.026, 3.251, 16.75], [1.469, 7.381, 24.892], [6.7, 4.56, 21.688], [6.72, 8.678, 25.261], [4.606, 7.403, 19.845], [4.968, 8.634, 23.305], [6.714, 0.989, 25.31], [10.391, 5.887, 20.072], [2.346, 8.812, 13.386], [10.344, 5.246, 18.133], [6.14, 3.035, 14.25], [9.55, 5.797, 11.78], [2.849, 4.821, 14.095], [10.51, 2.356, 13.114], [10.205, 0.516, 19.334], [7.947, 3.423, 11.88], [9.513, 3.778, 14.376], [5.294, 0.921, 14.69], [7.568, 5.083, 13.945], [1.428, 4.324, 19.672], [9.728, 10.585, 17.098], [3.937, 6.048, 17.441], [5.303, 9.38, 15.481], [3.601, 2.758, 14.535], [9.161, 5.725, 15.966], [4.943, 4.132, 17.387], [6.535, 6.036, 19.887], [3.28, 2.037, 20.719], [8.263, 1.677, 18.782], [3.438, 0.856, 18.608], [1.685, 5.732, 10.829], [10.215, 7.363, 21.518], [8.758, 7.679, 13.009], [1.667, 9.717, 19.446], [2.35, 7.275, 14.877], [8.98, 8.56, 16.837], [2.9, 7.655, 18.164], [5.072, 4.34, 19.566], [3.908, 9.38, 17.326], [6.79, 7.551, 14.938], [0.444, 7.794, 17.252]]}, "run_times": ["melt and quench of 2 cells with the learned potential PET-MAD, 64 runs (177 atoms): 2,506 to 5,642 s each on 4 vCPUs (AMD EPYC, Intel Xeon).", "r²SCAN relaxation in VASP, 128 runs (177 atoms): 2,319 to 20,330 s each on 16 vCPUs (AMD EPYC, Intel Xeon).", "HSE06 single point in VASP, 4 runs (177 atoms): 1,984 to 5,320 s each on 16 vCPUs (AMD EPYC)."]}